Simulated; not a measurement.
{"formula": "AgIO2F2", "space_group": "Cmcm", "property": "relaxed structure and formation energy", "method": {"name": "r²SCAN+rVV10", "program": "our DFT code", "known_error": "On layered crystals in our tests, it missed measured formation enthalpies by 0.08 eV per atom and volumes by 1.9% on average; but in 131 F-rich crystals, r²SCAN+rVV10, mostly without a U, made every volume smaller than the measured one, by 6% on average. Its competing phases and elements may have used any of our builds. Put on one zero, their energies agreed within 0.13 meV per atom in nine of ten, but about one magnetic run in fifty ended in another state."}, "notes": ["A learned potential took the relaxation's first steps, and DFT finished it. No distortion of lower symmetry was looked for, except any that an order of spins or orbitals brings, so the crystal may be unstable against one.", "The values with spin–orbit coupling rest on a further run, with no atom moved. All the others leave it out. In our tests on six compounds, our DFT code and VASP differed by 0.01 eV per atom on average in the coupling's effect on the formation energy.", "The hull is built from a list of measured and predicted phases of these elements, in the same method. Most of those were relaxed by a learned potential and then loosely by DFT, which in a few left the potential's cell as it was.", "In our tests the cohesive energies of 22 transition metals missed by 0.4 eV per atom on average, and a compound carries its elements' errors in proportion.", "The formation energy is relative to fcc Ag, solid I₂, O₂ molecules and F₂ molecules.", "Our list of phases has no other structure of this formula, so none was compared.", "r²SCAN+rVV10 puts Cu's and Ag's filled d levels too high, so such a compound's gap is typically 1 to 2 eV too narrow, and can close.", "With spin–orbit coupling a gap in r²SCAN+rVV10 is usually too narrow, so it needn't be nearer the real one than the gap without."], "values": {"formation_energy_eV_per_atom": -0.924, "energy_above_hull_meV_per_atom": 0, "cohesive_energy_eV_per_atom": 2.94, "band_gap_eV": 3.05, "gap_is_direct": true, "least_direct_gap_eV": 3.05, "density_g_per_cm3": 5.2, "volume_Å3_per_atom": 16.22, "magnetic_order": "none", "formation_energy_with_spin_orbit_eV_per_atom": -0.912, "band_gap_with_spin_orbit_eV": 2.87, "least_direct_gap_with_spin_orbit_eV": 2.97, "dimensions_of_bonding": 3, "is_polar": false, "nearest_neighbours_Å": {"I–O": 1.8, "I–F": 2.01, "Ag–O": 2.21}, "neighbours": {"Ag": "2 O at 2.21 Å (180° apart) and 4 F at 2.55 Å [AgO₂F₄ octahedron, uneven bonds, angles 86 to 94°]", "I": "2 O at 1.80 Å (103° apart) and 2 F at 2.01 Å", "O": "1 I at 1.80 Å and 1 Ag at 2.21 Å (I–O–Ag 140°)", "F": "1 I at 2.01 Å and 2 Ag at 2.55 Å"}, "shortest_distances_of_other_pairs_Å": {"Ag–Ag": 3.7}, "lowest_mixture_of_other_formulas": [{"formula": "AgIO3", "space_group": "Pbca", "share_of_atoms": 0.556, "formation_energy_eV_per_atom": -0.369, "structure_is_from": "the Materials Project"}, {"formula": "IF5", "space_group": "C2/c", "share_of_atoms": 0.333, "formation_energy_eV_per_atom": -1.729, "structure_is_from": "the Materials Project"}, {"formula": "AgF", "space_group": "P6_3/mmc", "share_of_atoms": 0.111, "formation_energy_eV_per_atom": -1.169, "structure_is_from": "our own calculations"}], "energy_above_that_mixture_meV_per_atom": -13}, "structure": {"cell": {"a": 7.491, "b": 7.025, "c": 7.397}, "sites": [["Ag", "4a", 0, 0, 0], ["I", "4c", 0, 0.468, 0.25], ["O", "8f", 0, 0.3081, 0.0605], ["F", "8g", 0.2311, 0.9617, 0.25]], "relaxed_in": "r²SCAN+rVV10", "before_relaxation": {"source": "a calculated one, made by putting other elements into a structure from the Materials Project or the Crystallography Open Database and relaxing it with the learned potential PET-OMat", "space_group": "Cmcm", "cell": {"a": 7.775, "b": 7.231, "c": 7.53}, "sites": [["Ag", "4a", 0, 0, 0], ["I", "4c", 0, 0.4551, 0.25], ["O", "8f", 0, 0.3021, 0.0589], ["F", "8g", 0.2377, 0.9585, 0.25]]}}, "notes_on_the_results": {"notes": ["Through its 2 O and 4 F, Ag shares edges with 2 Ag, and corners with 6 I. Through its 2 O and 2 F, I shares corners with 6 Ag.", "The AgF in the mixture lies 30 meV per atom below a measured form, which is in space group Fm-3m (COD 9008598).", "The relaxed crystal is itself among the listed phases, one from OQMD.", "No moments survive from a start with parallel spins.", "The band gap is direct, at the zone-boundary point k = (0.5, 0.5, 0). Here k is in the reciprocal axes of the conventional cell."]}, "run_times": {"relaxation_and_ground_state": ["Our DFT code, r²SCAN+rVV10 single point, 2 runs (12 atoms): 11 s (32 k-points) and 15 s (63 k-points, spin-polarised) on 4 vCPUs (Intel Xeon).", "Our DFT code, r²SCAN+rVV10 relaxation, 2 runs (12 atoms): 6 s (192 k-points, 2 steps) and 10 s (63 k-points, 9 steps) on 16 vCPUs.", "Our DFT code, r²SCAN+rVV10 single point with band energies (12 atoms, 63 k-points, bands at 56 k-points): 5 s on 16 vCPUs (Intel Xeon).", "Our DFT code, r²SCAN+rVV10 single point with band energies (12 atoms, 63 k-points, bands at 12 k-points): 19 s on 4 vCPUs (Intel Xeon).", "Our DFT code, r²SCAN+rVV10+SOC single point with band energies, 2 runs (12 atoms, 32 k-points): 7 s (bands at 11 k-points) and 9 s (with a search for the band edges over many further k-points) on 16 vCPUs (AMD EPYC).", "Together these used 13 vCPU-minutes."]}}